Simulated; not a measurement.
{"formula": "Ni3PoO6", "space_group": "R3", "property": "magnetic ground state among collinear orders", "method": {"name": "r²SCAN+U (U = 2.4 eV on Ni)", "program": "dft", "known_error": "On oxides and halides with a U in our tests, it told rightly whether a magnet has a net moment or is an antiferromagnet in 158 of 184, missed measured ordered moments by 0.3 μB on average, and gave an order to 10 of 11 that really have none."}, "notes": ["The moments are spins alone, and a site's is that within a sphere whose radius is about 0.4 of its atom's shortest bond.", "A label such as Ni1 counts that element's sites, in the structure's order.", "The values with spin–orbit coupling rest on a further run, with no atom moved and the spins started along c. All the others leave it out.", "Nearly all the compounds of Po from which the hull is built are copies of like elements' compounds, so a missing competing phase is likelier than usual.", "Without spin–orbit coupling, the gap in r²SCAN+U of a compound of Pb, Bi or Po can be far wider than the real one, as it is in PbTe and Bi₂Te₃."], "caution": "Some of these results are doubtful; see the notes after them.", "structure": {"cell": {"a": 5.201, "c": 14.006}, "sites": [["Ni", "3a", 0, 0, 0], ["Ni", "3a", 0, 0, 0.2039], ["Ni", "3a", 0, 0, 0.4985], ["Po", "3a", 0, 0, 0.7001], ["O", "9b", 0.0305, 0.6643, 0.7668], ["O", "9b", 0.0289, 0.3657, 0.267]], "relaxed_in": "r²SCAN+U (U = 2.4 eV on Ni)", "starting_structure": "a guess, made by putting other elements into another crystal's structure, with its cell estimated from like compounds, by learned potentials and a fit to DFT's volumes"}, "values": {"magnetic_order": "ferrimagnetic", "kind_of_order_is_decided_in_this_method": true, "net_moment_μB_per_formula_unit": 2.0, "magnetisation_T": 0.21, "site_moments_μB": {"Ni1": -1.66, "Ni2": 1.69, "Ni3": 1.67, "O2": 0.06}, "with_spin_orbit": {"sizes_of_spin_moments_μB": {"Ni": 1.67}, "net_spin_moment_μB_per_formula_unit": 2.0}, "without_it_on_the_same_k_points": {"sizes_of_spin_moments_μB": {"Ni": 1.67}, "net_spin_moment_μB_per_formula_unit": 2.0}, "list_of_orders": [{"order": "the ground state's order (spins opposed in all of the Ni1–Ni2 pairs at 2.86 Å, none of the Ni2–Ni3 pairs at 3.06 Å, all of the Ni1–Ni2 pairs at 3.50 Å, all of the Ni1–Ni3 pairs at 3.79 Å and all at 3.82 Å)", "energy_meV_per_magnetic_atom": -20}, {"order": "spins opposed in none of the Ni1–Ni2 pairs at 2.86 Å, all of the Ni2–Ni3 pairs at 3.06 Å, none of the Ni1–Ni2 pairs at 3.50 Å, all of the Ni1–Ni3 pairs at 3.79 Å and all at 3.82 Å", "energy_meV_per_magnetic_atom": -16.2}, {"order": "spins opposed in none of the Ni1–Ni2 pairs at 2.86 Å, none of the Ni2–Ni3 pairs at 3.06 Å, all of the Ni1–Ni2 pairs at 3.50 Å, none of the Ni1–Ni3 pairs at 3.79 Å and all at 3.82 Å", "energy_meV_per_magnetic_atom": -14.5}, {"order": "parallel spins", "energy_meV_per_magnetic_atom": 0}]}, "ground_state": {"method": "r²SCAN+U", "program": "dft", "energy_above_hull_meV_per_atom": 34}, "notes_on_the_results": {"notes": ["By their coarse meshes of k-points, the list's energies can be several meV off.", "Spins are opposed in all of the Ni1–Ni2 pairs at 2.86 Å and in none of the Ni2–Ni3 pairs at 3.05 Å.", "This is the lowest state found from 17 collinear starts. The list's distances and energies, per Ni, are from rougher runs with fewer k-points, on the structure relaxed from parallel spins. With the two compared states relaxed and with the full k-points, this state lies 22 meV per Ni below parallel spins. The list leaves out further states, from −13.6 up.", "The electrons with a U may settle in several states, and this is the lowest that a search found in this cell."]}}